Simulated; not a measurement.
{"formula": "RbZn2(BO3)Br2", "space_group": "R32", "property": "elastic stiffness", "method": {"name": "r²SCAN, from the stresses under strains of about 1% with the atoms relaxed, at 0 K", "program": "dft", "known_error": "In our tests of r²SCAN on semiconductors and insulators without moments, the bulk modulus was typically 6% from the measured one (167 crystals), and the shear modulus 4%, mostly too high (57)."}, "notes": ["The constants are the independent ones, in Voigt's notation, with x along a and y in the plane of a and b.", "The first three moduli are a polycrystal's, as Hill's means of Reuss's and Voigt's bounds, and they give the sound speeds and the Debye temperature. The hydrostatic bulk modulus is a single crystal's, in the limit of zero pressure. The minimum conductivity is Cahill's estimate of what vibrations alone would carry in the same solid fully disordered, at high temperature, and isn't the crystal's.", "An elastically stable crystal can still have unstable vibrations.", "The remaining notes are on the crystal's structure and ground state.", "The gap in r²SCAN is typically 20 to 30% too narrow, by our tests."], "caution": "Some of these results are doubtful; see the notes after them.", "values": {"bulk_modulus_GPa": 35.2, "shear_modulus_GPa": 13.0, "young_modulus_GPa": 34.8, "poisson_ratio": 0.34, "elastically_stable": true, "elastic_constants_GPa": {"C11": 87.4, "C12": 36.1, "C13": 21.1, "C33": 32.5, "C44": 6.3, "C14": 3.5}, "density_g_per_cm3": 3.42, "hydrostatic_bulk_modulus_GPa": 30.0, "bulk_modulus_bounds_GPa": [30.0, 40.4], "shear_modulus_bounds_GPa": [9.8, 16.2], "universal_anisotropy_index": 3.6, "bulk_over_shear_modulus": 2.7, "young_moduli_along_x_y_z_GPa": [63.5, 63.5, 25.3], "linear_compressibilities_along_x_y_z_per_TPa": [3.65, 3.65, 26.0], "longitudinal_sound_speed_km_per_s": 3.92, "transverse_sound_speed_km_per_s": 1.95, "mean_sound_speed_km_per_s": 2.19, "debye_temperature_K": 228, "minimum_lattice_thermal_conductivity_W_per_m_K": 0.53}, "structure": {"cell": {"a": 4.986, "c": 29.466}, "sites": [["Rb", "3a", 0, 0, 0], ["Zn", "6c", 0, 0, 0.1902], ["B", "3b", 0, 0, 0.5], ["O", "9e", 0.2759, 0, 0.5], ["Br", "6c", 0, 0, 0.2717]], "relaxed_in": "r²SCAN", "starting_structure": "a calculated one from the Open Quantum Materials Database"}, "ground_state": {"method": "r²SCAN", "program": "dft", "energy_above_hull_meV_per_atom": 0, "magnetic_order": "none"}, "notes_on_the_results": {"notes": ["The crystal is so anisotropic that its polycrystal's shear modulus, and what follows from that, is only a rough guide."]}, "run_times": {"this_property": ["r²SCAN relaxation in a fixed cell for the elastic constants, 4 runs (9 atoms, 100 k-points, 5 steps): 15 to 21 s each on 16 vCPUs (AMD EPYC), summing to 72 s.", "r²SCAN relaxation in a fixed cell for the elastic constants (9 atoms, 100 k-points, 2 steps): 13 s on 4 vCPUs (AMD EPYC).", "Together these used 20 vCPU-minutes."]}}